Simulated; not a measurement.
{"formula": "CaLa2MoO6", "space_group": "P2_1/c", "property": "magnetic ground state among collinear orders", "method": {"name": "r²SCAN+U (U = 2.7 eV on Mo)", "program": "dft", "known_error": "On oxides and halides with a U in our tests, it told rightly whether a magnet has a net moment or is an antiferromagnet in 158 of 184, missed measured ordered moments by 0.3 μB on average, and gave an order to 10 of 11 that really have none. Its competing phases and elements may have used one too. Put on one zero, their energies agreed within 0.13 meV per atom in nine of ten, but about one magnetic run in fifty ended in another state."}, "notes": ["The moments are spins alone, and a site's is that within a sphere whose radius is about 0.4 of its atom's shortest bond. That holds only a third to three quarters of a 4d or 5d ion's spin.", "A label such as O2 counts that element's sites, in the structure's order.", "The gap in r²SCAN+U may be too narrow, but a U on Mo or W can also open a gap in a crystal that is really a metal."], "caution": "Some of these results are doubtful; see the notes after them.", "structure": {"cell": {"a": 5.756, "b": 5.966, "c": 10.032, "beta": 125.34}, "sites": [["Ca", "2a", 0, 0, 0], ["La", "4e", 0.2649, 0.0548, 0.7468], ["Mo", "2d", 0.5, 0, 0.5], ["O", "4e", 0.1531, 0.044, 0.2675], ["O", "4e", 0.2628, 0.6866, 0.0585], ["O", "4e", 0.386, 0.2179, 0.0636]], "relaxed_in": "r²SCAN+U (U = 2.7 eV on Mo)", "starting_structure": "a calculated one from the Alexandria database"}, "values": {"magnetic_order": "antiferromagnetic", "kind_of_order_is_decided_in_this_method": true, "net_moment_μB_per_formula_unit": 0.0, "site_moments_μB": {"Mo": [1.1, -1.1], "O2": [0.05, -0.05]}, "list_of_orders": [{"order": "the ground state's order (spins opposed in none of the Mo–Mo pairs at 5.76 Å, half at 5.81 Å and all at 5.97 Å)", "energy_meV_per_magnetic_atom": -1.4}, {"order": "spins opposed in all of the Mo–Mo pairs at 5.76 Å, half at 5.81 Å and all at 5.97 Å", "energy_meV_per_magnetic_atom": -1.0}, {"order": "spins opposed in all of the Mo–Mo pairs at 5.76 Å, all at 5.81 Å and none at 5.97 Å", "energy_meV_per_magnetic_atom": -0.1}, {"order": "parallel spins", "energy_meV_per_magnetic_atom": 0}]}, "ground_state": {"method": "r²SCAN+U", "program": "dft", "energy_above_hull_meV_per_atom": 1}, "notes_on_the_results": {"notes": ["By their coarse meshes of k-points, the list's energies can be several meV off.", "Spins are parallel out to 5.76 Å, and opposed in half of the Mo–Mo pairs at 5.81 Å and in half at 5.84 Å. The spins form (010) layers 3.0 Å apart, two up and two down.", "This is the lowest state found from nine collinear starts. The list's distances and energies, per Mo, are from rougher runs with fewer k-points, on the structure relaxed from parallel spins. With the full k-points, and relaxed only where that promised a gain, this state lies 1.4 meV per Mo below parallel spins. Relaxing this order promised next to no gain, so its structure is the one to which the parallel start relaxed. The list leaves out further states, from 0.0 up.", "The electrons with a U may settle in several states, and this is the lowest that a search found in this cell."]}}